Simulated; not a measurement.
{"formula": "Fe3Ga", "space_group": "Pm-3m", "property": "surface energy and work function", "of": {"face": "(1 0 0)", "terminations": ["FeGa, with 2 Fe at 1.82 Å beneath it as cut", "2 Fe, with FeGa at 1.82 Å beneath it as cut"]}, "method": {"name": "r²SCAN on a slab", "program": "dft", "known_error": "In our r²SCAN tests on four faces of Fe and Ni, work functions were 0.25 to 1.0 eV too low, and Fe's mean surface energy matched measurement; other magnets' are untested."}, "notes": ["The slab was started in the crystal's magnetic order, and no other was tried at the face.", "The surface stress is rough: in our test on one face of a metal, it went from 0.8 to 1.9 N/m with the mesh and the thickness.", "The moments are sizes, for each element's outermost atoms, however deep those lie. Each is within a sphere whose radius is about 0.4 of its atom's shortest bond, so a change in that bond at the face changes the value by that alone.", "The cut breaks 30.2 Fe–Fe (2.57 Å) and 30.2 Fe–Ga (2.57 Å) bonds per nm², for the two new faces together.", "The slab's two sides differ, so its energy and stress are their means, and any pair of numbers is in the order of the terminations.", "The slab is bare and stoichiometric. A learned potential (PET-OMat) chose its cut and starting positions, from which r²SCAN relaxed it, with its middle held. A reconstruction may have been missed, and no other thickness was tried.", "The remaining notes are on the crystal's structure and ground state.", "r²SCAN can give a metal moments that are too large, or that the real one lacks, and can choose the wrong order."], "caution": "The crystal's structure or ground state is in some doubt; see the notes after the results.", "values": {"mean_surface_energy_J_per_m2": 2.22, "work_function_eV": [4.57, 4.62], "mean_tensile_surface_stress_averaged_over_directions_N_per_m": 2.4, "outer_atoms_move_out_from_slab_middle_A": [{"Fe": -0.07, "Ga": 0.09}, {"Fe": -0.02}], "moment_within_spheres_of_topmost_atoms_μB": [{"Fe": 2.84}, {"Fe": 3.0}], "their_moment_within_spheres_in_the_crystal_μB": [{"Fe": 2.6}, {"Fe": 2.6}]}, "structure": {"cell": {"a": 3.642}, "sites": [["Fe", "3c", 0, 0.5, 0.5], ["Ga", "1a", 0, 0, 0]], "relaxed_in": "r²SCAN", "starting_structure": "a measured one from the Crystallography Open Database", "slab": {"atoms": 12, "thickness_A": 10.9, "surface_cell": {"a": 3.64, "b": 3.64, "gamma": 90.0}}}, "ground_state": {"method": "r²SCAN", "program": "dft", "energy_above_hull_meV_per_atom": 0, "magnetic_order": "ferromagnetic"}, "notes_on_the_results": {"notes": ["The remaining notes are on the crystal's structure and ground state.", "Only estimates put some other structures of this formula higher, so one may still be lower. They rest partly on a stored DFT result in the DFT code's r²SCAN, and partly on a structure that a learned potential relaxed, and DFT didn't."]}, "run_times": {"this_property": ["The learned potential PET-OMat, first guess at the structure, which DFT may not use (4 atoms): 10 s on 4 vCPUs (AMD EPYC).", "The learned potential PET-OMat, screening and relaxations of candidate slabs, 3 runs (at most 96 atoms): from 17 s (1 face) to 89 s (8 faces) on 16 vCPUs (Intel Xeon), summing to 2.3 min.", "r²SCAN relaxation in a fixed cell, 4 runs (spin-polarised, cell with vacuum): from 91 s (20 atoms, 49 k-points, 3 steps) to 11 min (32 atoms, 35 k-points, 5 steps) on 16 vCPUs (AMD EPYC), summing to 21 min.", "r²SCAN single point, 5 runs (spin-polarised): from 28 s (12 atoms, 225 k-points, cell with vacuum) to 5.4 min (32 atoms, 88 k-points, cell with vacuum) on 16 vCPUs, summing to 11 min.", "r²SCAN single point, 3 runs (4 atoms, spin-polarised): from 47 s (4,050 k-points) to 2.4 min (4,290 k-points) on 4 vCPUs (AMD EPYC), summing to 5.3 min.", "Together these used 9.6 vCPU-hours.", "These runs were for 4 cuts of its faces together."]}}